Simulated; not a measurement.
{"formula": "Sr2Pd2ZnGa", "space_group": "Ibam", "property": "optical response and colour of a metal", "method": {"name": "r²SCAN", "program": "dft", "known_error": "In our tests on 21 metals, its reflectance near 633 nm missed the measured one by 4 percentage points in the median, but by 19 to 28 in copper, TiN and AuAl₂, and in an earlier test by 38 in VN."}, "notes": ["The spectrum is that of independent particles, without local fields or spin–orbit coupling. The free electrons' damping isn't calculated, but taken as 0.1 eV. The transitions between bands are smeared by 0.1 eV, and their lifetimes, which would smooth peaks and dips, are left out.", "A reflectance is a flat surface's at normal incidence, and the colour is that of its mirror reflection in daylight. They and ε are means over polarisations. The film is free-standing and has that mean ε, and the sunlight is AM1.5G. The sphere is far smaller than the wavelength, and a value for a range is a mean over photon energy. The dip is the lowest clear local minimum from 390 to 750 nm, and its place is only rough.", "The lowest plasmon is taken as the first energy at which ε₁ rises through zero with an ε₂ under 2, or under 5 if that zero is sharp. The strongest peak of energy loss can lie far higher. Over 8 eV ε₁ often grazes zero, so the plasmon can be many eV wide, and another zero could have counted. Its energy hasn't been tested against measurement."], "structure": {"cell": {"a": 6.22, "b": 14.324, "c": 6.439}, "sites": [["Sr", "8j", 0.2463, 0.166, 0], ["Pd", "8j", 0.2429, 0.4098, 0], ["Zn", "4a", 0, 0, 0.25], ["Ga", "4b", 0.5, 0, 0.25]], "relaxed_in": "r²SCAN", "starting_structure": "a calculated one from the Alexandria database"}, "values": {"unscreened_plasma_energy_of_free_electrons_eV": 3.87, "least_unscreened_plasma_energy_over_polarisations_eV": 1.83, "polarisation_of_plasmon_and_onset": "along a", "lowest_plasmon_eV": 9.8, "interband_onset_eV": null, "reflectance_percent": {"450 nm": 49, "550 nm": 62, "633 nm": 66, "650 nm": 67}, "permittivity_at_633_nm": {"ε1": -6.4, "ε2": 12}, "dip_in_reflectance": {"wavelength_nm": 430, "reflectance_percent": 47}, "interband_ε2": {"0.5 eV": 74, "0.75 eV": 43, "1 eV": 23, "1.25 eV": 17, "1.5 eV": 18, "2 eV": 11, "3 eV": 7.9, "5 eV": 2.9}, "plasmonic_quality_−ε1/ε2_at_633_nm": 0.55, "colour_CIELAB": {"L*": 83, "a*": -2, "b*": 11, "C*": 11}, "sunlight_absorbed_by_an_opaque_piece_percent": 34, "daylight_through_a_10_nm_film_percent": 37, "width_of_hyperbolic_range_eV": 0.0, "absorption_of_a_small_sphere_in_water_um2_per_um3": {"400 to 700 nm": 31, "700 to 1350 nm": 4.4}, "mean_interband_ε2_from_800_to_2500_nm": 31}, "ground_state": {"method": "r²SCAN", "program": "dft", "energy_above_hull_meV_per_atom": 74, "magnetic_order": "none"}, "notes_on_the_results": {"notes": ["The free electrons' plasma energy is 3.87 eV (4.8 along a, 1.8 along b and 4.3 along c). The plasmon is given for light polarised along a, where the crystal conducts best. That polarisation's ε₁ first rises through zero at 5.40 eV, but with an ε₂ of 2.6 that is too damped to count as a plasmon. With such a loss a zero counts only if its width is under a fifth of its energy, and this one's width is 2.82 eV. The lowest zero that is sharp, or has little loss, is the plasmon at 9.80 eV.", "For light polarised along a, the ε₂ of the transitions between bands is already over 1 at 0.3 eV, the lowest energy that is looked at, so no onset is given. A clear window, in which it stays under 1 just above the plasmon, is looked for only where the plasmon lies under 5 eV.", "At 633 nm, by axis, ε is −10 + 9.1i along a, 1.8 + 20i along b and −11 + 6.2i along c. Depending on the polarisation, it reflects 70% along a, 52% along b and 76% along c, a contrast of 24 points.", "Between 0.5 and 5 eV, a small sphere of it in water absorbs with its most prominent peak at 4.05 eV, where its cross-section for each volume is 97 μm² per μm³ and ε is −2.0 + 3.3i for the polarisation that absorbs most. The sphere's plasmon needs ε₁ near −3.5 and a small ε₂.", "From 0.83 eV to 2.09 eV, ε₁ is negative for one polarisation and positive for another, and that is the widest of several such stretches. But to count as hyperbolic it has to be larger in size than ε₂ in both, and no such range is 0.05 eV wide. Within that stretch it comes nearest at 1.32 eV, where ε is −19 + 18i along a, 14 + 18i along b and −27 + 15i along c."]}, "run_times": {"this_property": ["r²SCAN single point with independent-particle optics (12 atoms, 200 k-points, 100-point k-mesh for the optics, 203 bands, k·p interpolation between the k-points): 96 s on 4 vCPUs (AMD EPYC)."]}}